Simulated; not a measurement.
{"formula": "OsSb2", "space_group": "Pnnm", "property": "the gap's shift by zero-point motion and by warming, and its slope", "method": {"name": "the gap with temperature, starting from the crystal as relaxed in r²SCAN", "program": "VASP 6.6.1; our DFT code; the learned potential PET-OMAD; the learned potential PET-MAD", "settings": {"functional": "r2SCAN"}, "run_in": "r²SCAN", "by_quantity": ["band gap: r²SCAN's gap plus its shift to 300 K, by r²SCAN's harmonic phonons, and in part a learned potential's expansion of a structure that it relaxed and DFT didn't", "slope of the gap with temperature, zero-point shift of the gap: r²SCAN's harmonic phonons, and in part a learned potential's expansion of a structure that it relaxed and DFT didn't"], "in_general": "Second-order perturbation theory (Allen, Heine and Cardona, non-adiabatic) shifts the ground state's band edges by PBEsol's or r²SCAN's harmonic phonons, corrected for long polar waves. Thermal expansion comes from a learned potential, which relaxes the crystal itself, and its effect from the ground state's method. Anharmonicity, spin–orbit coupling and excitons are omitted. PBE's zero-point shifts mostly lie within 25% of measured ones (Miglio and others, 2020), and slopes are usually too gentle. A run that names no functional takes r²SCAN where the tool allows that for the crystal, and otherwise PBEsol. In our tests on 15 crystals, r²SCAN's zero-point shifts were 40% over measured ones at the median. PBEsol's shifts are ABINIT's or Quantum ESPRESSO 7.5's, with our own pseudopotentials. r²SCAN's are VASP's, from displaced supercells. Our scripts join the sums and work out α, the expansion, supercells' force constants and, outside ABINIT, the longest waves."}, "structure": {"cell": {"a": 5.967, "b": 6.723, "c": 3.243}, "sites": [["Os", "2a", 0, 0, 0], ["Sb", "4g", 0.1819, 0.3589, 0]], "relaxed_in": "r²SCAN", "starting_structure": "a measured one from the Crystallography Open Database"}, "values": {"zero-point_shift_of_the_gap_with_r²SCAN's_phonons_in_meV": -56, "shift_of_the_gap_at_300_K_from_the_static_crystal's_with_r²SCAN's_phonons_in_meV": -136, "change_of_the_gap_with_temperature_near_300_K_with_r²SCAN's_phonons_in_meV/K": -0.383, "change_of_the_gap_with_temperature_near_300_K_at_a_fixed_lattice_with_r²SCAN's_phonons_in_meV/K": -0.362, "zero-point_shift_of_the_gap_at_a_fixed_lattice_with_r²SCAN's_phonons_in_meV": -54, "shift_of_the_gap_at_300_K_at_a_fixed_lattice_with_r²SCAN's_phonons_in_meV": -129, "band_gap_at_300_K_with_r²SCAN's_phonons_in_eV": 0.37, "Fröhlich_coupling_α_of_the_more_strongly_coupled_carrier_with_r²SCAN's_phonons": 0.4}, "notes_on_the_results": {"notes": ["The gap with temperature, by the non-adiabatic theory of Allen, Heine and Cardona in VASP, with r²SCAN's electrons and harmonic phonons in the ground state's own cell. Between the ground state's band edges this calculation has a gap of 0.49 eV.", "At a fixed lattice, zero-point motion moves the valence edge (at the zone-boundary point k = (0.5, 0.5, 0.5)) by +30 meV and the conduction edge (at a point near k = (0, 0, 0.25)) by −24, and so the gap by −54. At 300 K these are +72, −57 and −129 meV.", "For comparison, the long-range field of polar phonons alone would bind a hole by 9 meV (α = 0.34, with ⟨√m⟩² = 0.46 electron masses), and an electron by 10 meV (α = 0.41, with ⟨√m⟩² = 0.71 electron masses). That is Fröhlich's αħω, with ε∞ = 18.4, ε₀ = 30.1 and a mean polar phonon of 25 meV. The Born charges and ε∞ are by perturbation theory in our DFT code, with r²SCAN.", "The phonons' mean energy is 19 meV. The atoms' root mean square displacements along one axis at 0 and 300 K are, in pm: Sb 3.1 and 6.1; Os 2.6 and 5.4.", "The thermal expansion is by the quasi-harmonic approximation to first order, in the learned potential PET-OMAD, on a structure that the potential relaxed and DFT didn't. Put on the ground state's own cell, it changes the volume by +0.28% at 0 K and +0.78% at 300 K, by which temperature it has changed a by +0.23%, b by +0.19% and c by +0.35%. In r²SCAN that moves the gap by −2 and −7 meV, with a slope of −0.021 meV/K near 300 K. A second learned potential, PET-MAD, gives its own expansion, likewise of a structure that it relaxed, by which the gap in r²SCAN moves by −1 and −3 meV, with a slope of −0.009 meV/K. Such potentials' expansions are typically 10 to 20% off measurement, and they often err on which axis expands more.", "In all, the gap lies −56 meV from the static crystal's at 0 K, and −136 meV at 300 K. Near 300 K it changes by −0.383 meV/K: −0.362 by vibrations and −0.021 by expansion. With r²SCAN's static gap of 0.50 eV, that leaves 0.37 eV at 300 K.", "The phonons were calculated in one supercell, of 72 atoms and with one wave vector for its electrons, and interpolated to a mesh of 16×12×32, with a correction for longer polar waves. Halving that mesh moves the shifts at 0 and 300 K by 4 and 1 meV, and the slope by 0.02 meV/K. Spin–orbit coupling is left out, which with Sb and Os can change an edge and its shift."], "on_the_method": {"caveats": ["A second learned potential, PET-MAD, gives its own expansion, likewise of a structure that it relaxed, by which the gap in r²SCAN moves by −1 and −3 meV, with a slope of −0.009 meV/K. Such potentials' expansions are typically 10 to 20% off measurement, and they often err on which axis expands more."]}}, "run_times": {"this_calculation": ["Our DFT code, r²SCAN single point, 8 runs (6 atoms): from 8 s (168 k-points) to 12 s (300 k-points) on 4 vCPUs (Intel Xeon), summing to 84 s.", "Our DFT code, r²SCAN DFPT permittivity and Born charges with their ground state (6 atoms, 168 k-points, 784-point k-mesh for the density and further k-points of its own for the field's response): 30 s on 16 vCPUs (AMD EPYC).", "The learned potential PET-OMAD, relaxation, and quasi-harmonic phonons in supercells (6-atom unit cell): 62 s on 4 vCPUs (AMD EPYC).", "Our DFT code, r²SCAN single point with band energies, 10 runs (6 atoms, 168 k-points): from 5 s (bands at 7 k-points) to 11 s (bands at 58 k-points) on 4 vCPUs (Intel Xeon), summing to 89 s.", "The learned potential PET-MAD, relaxation, and quasi-harmonic phonons in supercells (6-atom unit cell): 85 s on 4 vCPUs (AMD EPYC)."]}}